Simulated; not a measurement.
{"formula": "LaAu2Ge2", "space_group": "I4/mmm", "property": "sound speeds, the Debye temperature, and rough estimates of the thermal conductivity", "method": {"name": "Christoffel's equation for sound, starting from the crystal as relaxed in vdW-DF3-opt2", "program": "VASP 6.6.1", "run_in": "vdW-DF3-opt2", "by_quantity": ["Debye temperature, longitudinal speed of sound, transverse speed of sound: vdW-DF3-opt2, from the elastic constants"], "in_general": "The elastic constants, from strained cells in the ground state's own method, give the speeds and the Debye temperature. Cahill's model gives the conductivity of a glass, and Slack's formula a rough one for the crystal, with no scattering calculated and the anharmonicity guessed from Poisson's ratio. In our test on 51 measured crystals, with r²SCAN's elastic constants, Slack's was typically off by a factor of 2.6, either way. The ground state's own program gives the stresses. Our own scripts fit the elastic constants to them, and apply the published formulas."}, "caution": "Some of these results are doubtful; see the notes after them.", "structure": {"cell": {"a": 4.472, "c": 10.459}, "sites": [["La", "2a", 0, 0, 0], ["Au", "4d", 0, 0.5, 0.25], ["Ge", "4e", 0, 0, 0.382]], "relaxed_in": "vdW-DF3-opt2", "starting_structure": "a calculated one from the Alexandria database"}, "values": {"longitudinal_sound_speed_of_a_polycrystal_in_km/s": 3.54, "shear_sound_speed_of_a_polycrystal_in_km/s": 1.71, "Debye_mean_of_the_sound_speeds_in_km/s": 1.91, "highest_sound_speed_in_any_direction_in_km/s": 3.78, "lowest_sound_speed_in_any_direction_in_km/s": 1.37, "acoustic_impedance_of_a_polycrystal_in_MRayl": 38.1, "Debye_temperature_from_the_elastic_constants_in_K": 207, "least_lattice_thermal_conductivity_at_300_K_by_Cahill's_model_in_W/(m_K)": 0.49, "lattice_thermal_conductivity_at_300_K_by_Slack's_formula_in_W/(m_K)": null}, "notes_on_the_results": {"notes": ["Sound, from the elastic constants by VASP's vdW-DF3-opt2: in a polycrystal 3.54 km/s lengthwise and 1.71 in shear, from a bulk modulus of 92.7 GPa, a shear modulus of 31.6 GPa and a density of 10.77 g/cm³. Its acoustic impedance is 38.1 MRayl.", "The three waves' speeds in km/s are 3.53, 1.94 and 1.47 along a; 3.64, 1.94 and 1.94 along c. Over all directions they range from 1.37 to 3.78.", "Debye temperature: 207 K, from a mean speed of 1.91 km/s, which is over the single crystal's directions and weights the slowest waves most.", "Cahill's model gives 0.49 W/(m K) at 300 K for the conductivity that its lattice would have as a glass, which is roughly the least that it could have.", "In vdW-DF3-opt2 it is a metal, whose electrons carry and scatter heat, so Slack's estimate is left out.", "A strain moves atoms by up to 0.16 Å, so a constant may depend on the strain's size."]}, "run_times": {"this_calculation": ["The learned potential PET-OMat, finite-difference Hessian to precondition DFT's relaxation, 5 runs (5 atoms): 7 to 16 s each on 4 vCPUs (Intel Xeon), summing to 66 s.", "VASP, vdW-DF3-opt2 relaxation in a fixed cell for the elastic constants, 5 runs (5 atoms, 15×15×15 k-mesh): from 6.6 min (2 steps) to 2.7 h (13 steps) on 16 vCPUs, summing to 4.8 h.", "VASP, vdW-DF3-opt2 single point for the elastic constants (5 atoms, 15×15×15 k-mesh): 3.3 min on 16 vCPUs (AMD EPYC).", "Together these used 78 vCPU-hours."]}}